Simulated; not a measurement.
{"formula": "Mg3Pd6Zn", "space_group": "P2_1/m", "property": "relaxed structure and formation energy", "method": {"name": "r²SCAN", "program": "dft", "known_error": "On alloys and other crystals with few anions or none in our tests, it missed measured formation enthalpies by 0.05 eV per atom and volumes by 1.5% on average. Its competing phases and elements may have used any of our builds. Put on one zero, their energies agreed within 0.13 meV per atom in nine of ten, but about one magnetic run in fifty ended in another state."}, "notes": ["A learned potential took the relaxation's first steps, and DFT finished it. No distortion of lower symmetry was looked for, except any that an order of spins or orbitals brings, so the crystal may be unstable against one.", "The hull is built from a list of measured and predicted phases of these elements, in the same method. Most of those were relaxed by a learned potential and then loosely by DFT, which in a few left the potential's cell as it was.", "In our tests the cohesive energies of 22 transition metals missed by 0.4 eV per atom on average, and a compound carries its elements' errors in proportion.", "The states at the Fermi level are averaged over about 0.1 eV.", "A label such as Mg1 counts that element's sites, in the structure's order.", "The formation energy is relative to hcp Mg, fcc Pd (ferromagnetic in r²SCAN, unlike the real metal; the moments lower that metal by about 10 meV per Pd atom) and hcp Zn.", "Our list of phases has no other structure of this formula, so none was compared."], "structure": {"cell": {"a": 7.489, "b": 4.488, "c": 9.506, "beta": 108.7}, "sites": [["Mg", "2e", 0.0397, 0.25, 0.3895], ["Mg", "2e", 0.2771, 0.25, 0.9908], ["Mg", "2e", 0.86, 0.25, 0.7895], ["Pd", "2e", 0.1608, 0.25, 0.6854], ["Pd", "2e", 0.3539, 0.25, 0.3036], ["Pd", "2e", 0.5638, 0.25, 0.8732], ["Pd", "2e", 0.652, 0.25, 0.1829], ["Pd", "2e", 0.7419, 0.25, 0.4937], ["Pd", "2e", 0.9597, 0.25, 0.0866], ["Zn", "2e", 0.4519, 0.25, 0.5916]], "relaxed_in": "r²SCAN", "before_relaxation": {"source": "a calculated one from the Alexandria database", "space_group": "P2_1/m", "cell": {"a": 7.608, "b": 4.516, "c": 9.543, "beta": 108.27}, "sites": [["Mg", "2e", 0.0404, 0.25, 0.3904], ["Mg", "2e", 0.2751, 0.25, 0.9909], ["Mg", "2e", 0.8584, 0.25, 0.7906], ["Pd", "2e", 0.1577, 0.25, 0.687], ["Pd", "2e", 0.3535, 0.25, 0.304], ["Pd", "2e", 0.5639, 0.25, 0.8766], ["Pd", "2e", 0.6516, 0.25, 0.1853], ["Pd", "2e", 0.7428, 0.25, 0.4949], ["Pd", "2e", 0.959, 0.25, 0.0881], ["Zn", "2e", 0.4507, 0.25, 0.5938]]}}, "values": {"formation_energy_eV_per_atom": -0.608, "energy_above_hull_meV_per_atom": 27, "cohesive_energy_eV_per_atom": 3.73, "band_gap_eV": 0.0, "states_at_fermi_level_per_eV_per_atom": 0.3, "unenhanced_sommerfeld_coefficient_mJ_per_K2_per_mol_of_atoms": 0.71, "density_g_per_cm3": 8.52, "volume_Å3_per_atom": 15.13, "magnetic_order": "none", "dimensions_of_bonding": 3, "is_polar": false, "nearest_neighbours_Å": {"Pd–Zn": 2.54, "Mg–Pd": 2.59, "Pd–Pd": 2.72}, "neighbours": {"Mg1": "9 Pd at 2.66 to 2.94 Å, 2 Mg at 3.05 Å and 1 Zn at 3.07 Å", "Mg2": "11 Pd at 2.67 to 2.93 Å and 1 Mg at 3.10 Å", "Mg3": "8 Pd at 2.59 to 2.74 Å, 1 Zn at 3.03 Å and 3 Mg (2 at 3.05 and 1 at 3.10 Å)", "Pd1": "1 Zn at 2.61 Å, 5 Mg at 2.66 to 2.75 Å and 6 Pd at 2.73 to 3.08 Å", "Pd2 and Pd5": "3 Zn at 2.60 to 2.69 Å, 4 Mg at 2.66 to 2.84 Å and 5 Pd at 2.81 to 3.08 Å", "Pd3": "1 Zn at 2.54 Å, 4 Mg (1 at 2.59, 2 at 2.67 and 1 at 2.72 Å) and 7 Pd at 2.72 to 3.01 Å [anticuboctahedron]", "Pd4": "8 Pd at 2.72 to 2.82 Å and 4 Mg (1 at 2.82, 2 at 2.93 and 1 at 2.94 Å)", "Pd6": "7 Mg at 2.68 to 2.81 Å and 5 Pd (1 at 2.74, 2 at 2.96 and 2 at 3.01 Å)", "Zn": "8 Pd at 2.54 to 2.69 Å, 2 Mg at 3.03 and 3.07 Å and 2 Zn at 3.06 Å"}, "lowest_mixture_of_other_formulas": [{"formula": "Mg2Pd5Zn", "space_group": "Pbam", "share_of_atoms": 0.533, "formation_energy_eV_per_atom": -0.614, "structure_is_from": "Alexandria"}, {"formula": "Mg2Pd3", "space_group": "C2/m", "share_of_atoms": 0.333, "formation_energy_eV_per_atom": -0.652, "structure_is_by_analogy": true}, {"formula": "MgPd2Zn", "space_group": "P4/mmm", "share_of_atoms": 0.133, "formation_energy_eV_per_atom": -0.67, "structure_is_from": "OQMD"}], "energy_above_that_mixture_meV_per_atom": 27}, "notes_on_the_results": {"notes": ["No lower state came from starting with parallel spins."]}, "run_times": {"relaxation_and_ground_state": ["The learned potential PET-MAD, first guess at the structure, which DFT may not use (20 atoms): 15 s on 4 vCPUs (Intel Xeon).", "r²SCAN single point (20 atoms, 36 k-points, spin-polarised): 45 s on 4 vCPUs (Intel Xeon).", "r²SCAN single point, 4 runs (20 atoms): from 10 s (120 k-points, light settings) to 25 s (280 k-points) on 16 vCPUs (Intel Xeon), summing to 71 s.", "r²SCAN relaxation, 2 runs (20 atoms): 30 s (120 k-points, 5 steps) and 41 s (280 k-points, 4 steps) on 16 vCPUs (Intel Xeon).", "r²SCAN single point with band energies (20 atoms, 144 k-points, bands at 234 k-points): 19 s on 16 vCPUs (AMD EPYC).", "Together these used 47 vCPU-minutes."]}}